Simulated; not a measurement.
{"material": "amorphous SiO₂/largely crystalline HfO₂ with an oxide layer of 75% Ca and 25% W", "family": "dipole layers between amorphous silica and largely crystalline hafnia", "design": {"dopant": "W", "codopant": "Ca", "share": 75}, "added_cations_1e14_per_cm2": {"Ca": 5.44, "W": 1.81}, "method": "Learned potentials made this structure. NEP89 quenched the two films, and PET-MAD relaxed them, and then, with every mass set to 25 u, melted the middle of the stack at 5000 K, held it at 3200 K for 4.5 ps, cooled it to 1400 K in 9 ps and then to 100 K, and relaxed it. r²SCAN at 500 eV (PAW, Γ point, dipole correction) then relaxed it for up to 12 steps, towards 0.12 eV/Å. Atoms tagged 0 stayed where the potentials put them, and those tagged 2 moved as one body. The undoped stacks' and crystalline oxides' values were calculated beforehand in the DFT code, with the same PAW files. A threshold shift is the vacuum step of a blank, which is the same stack with a layer of HfO₂, less this stack's.", "check_against_measurements": "This method missed its check: for six elements, differences between mean shifts were 0.32 V off, where 0.25 was allowed and predicting no change gives 0.44. That supports a large change's direction, and not its size. The other quantities are unchecked. No measured shift was compared for Ca. No measured shift was compared for W.", "limits": "There is no silicon channel, gate metal or fixed charge, and the layer was put at the interface by hand. The potentials have no explicit long-range electrostatics. PET-MAD's energies favour large dipoles more than r²SCAN's do, so it probably exaggerates differences between layers. The slab's free faces can set its gap. The melt's height is fixed by an assumed volume for each oxide, which the added thickness mostly repeats.", "note": "This is one small glass. Its step scatters from glass to glass by 0.6 to 1.2 V, depending on the layer, so only the mean of many is a prediction. A state's shares are as the DFT code divides it among the atoms, and another division would give other shares.", "zero_of_the_shifts": "The blank only adds HfO₂ to HfO₂, which should shift nothing, yet its vacuum step lies 0.26 ± 0.05 V from that of the stack with no layer, for an unknown cause. So the zero of these shifts is unsure by about that much, and those from the blank were mostly more negative than the measured ones.", "threshold_shift_of_all_cells_V": {"mean": -0.67, "standard_error": 0.084, "cells": 128, "mean_from_the_stack_with_no_layer": -0.406}, "r2SCAN": {"vacuum_step_hafnia_less_silica_eV": -0.879, "slab_gap_eV": 2.975, "highest_filled_state_shares": {"O": 0.94, "Si": 0.04, "Hf": 0.0, "Ca": 0.01, "W": 0.0}, "lowest_empty_state_shares": {"O": 0.39, "Si": 0.01, "Hf": 0.04, "Ca": 0.02, "W": 0.54}, "threshold_shift_V": -0.416, "largest_force_left_eV_per_angstrom": 0.109, "dopants": {"Ca": {"effective_coordination_number": 4.76, "oxygen_bond_angstrom": 2.339, "share_of_its_oxygens_on_Si": 0.34, "share_of_its_oxygens_on_Hf": 0.62}, "W": {"effective_coordination_number": 4.47, "oxygen_bond_angstrom": 1.838, "share_of_its_oxygens_on_Si": 0.5, "share_of_its_oxygens_on_Hf": 0.2}}, "Si_O_Si_bridges": 40, "oxygens_on_one_Si": 15, "O_O_bonds": 0}, "structure_from_the_learned_potentials": {"cell_angstrom": [10.5, 10.5, 29.0], "elements": "O O Si O O O O Si O O O Si O O O Si O Si Si O O O O O O O Si O Si Si O O O Si O O Si O Si O Si O O O O Si O O Si O Si O O O O Si O O Si O O Si Si O O Si Si O Si Si O O O O Hf O O O O O O O O O Hf Hf O Hf Hf O O Hf O Hf O O O Hf O Hf Hf O O O O O O Hf Hf O O O Hf Hf O O Hf O Hf O O Hf O O O Hf O O O O Hf Hf O Hf O O O Hf O O O O Hf Hf O Ca Ca O W O Ca O O O Ca O O Ca W O O Ca O O", "tags": "10001001100001100100101100100110101011111001100111110011100001001111001122121112221222121112211211212121222122111212121122221221111222112111212111111111111111111111", "positions_angstrom": [[4.993, 6.558, 9.288], [10.329, 9.98, 5.413], [3.38, 1.358, 6.116], [6.757, 5.049, 8.31], [0.876, 9.094, 9.866], [6.169, 8.656, 5.613], [4.841, 9.188, 7.795], [2.074, 8.108, 10.575], [5.077, 2.444, 11.69], [3.032, 5.545, 5.188], [8.821, 7.913, 5.489], [7.364, 7.682, 6.156], [7.902, 3.769, 6.341], [6.171, 4.599, 10.876], [3.471, 1.285, 10.125], [0.332, 0.782, 6.231], [10.494, 8.426, 7.521], [3.502, 2.534, 9.092], [10.331, 9.633, 8.61], [9.469, 2.91, 8.337], [9.19, 4.019, 11.012], [4.723, 3.605, 8.937], [8.268, 7.248, 10.271], [3.478, 8.59, 9.901], [10.488, 4.592, 6.633], [1.016, 7.548, 5.222], [9.077, 2.69, 9.92], [3.54, 8.05, 5.85], [9.413, 3.357, 6.776], [4.158, 5.848, 14.69], [7.438, 6.28, 15.788], [0.295, 0.471, 7.835], [2.551, 3.628, 9.884], [10.304, 8.426, 5.891], [6.155, 8.18, 12.538], [1.853, 0.997, 5.796], [8.132, 1.066, 12.978], [5.625, 5.378, 14.127], [6.175, 9.518, 11.748], [4.818, 10.365, 11.845], [1.642, 4.892, 10.353], [9.912, 2.078, 5.909], [6.963, 6.157, 5.853], [7.409, 2.465, 9.987], [0.665, 4.927, 9.064], [3.625, 4.202, 5.954], [1.872, 6.428, 7.353], [10.139, 6.369, 12.845], [7.822, 8.337, 9.267], [2.07, 6.485, 10.472], [5.565, 4.955, 9.367], [9.998, 1.513, 10.402], [3.558, 1.579, 7.723], [3.666, 2.724, 5.264], [6.231, 8.922, 9.934], [4.848, 8.233, 9.158], [2.684, 1.301, 12.654], [4.324, 0.111, 5.649], [2.386, 6.914, 5.87], [5.187, 4.408, 6.321], [7.48, 7.823, 7.756], [6.551, 2.965, 11.282], [4.714, 9.126, 6.194], [2.556, 3.998, 7.177], [9.716, 1.088, 13.11], [7.105, 5.015, 14.78], [3.952, 1.251, 11.695], [1.123, 4.441, 11.792], [6.7, 4.818, 6.698], [1.29, 4.928, 7.589], [8.096, 4.996, 13.498], [8.796, 9.64, 9.127], [6.401, 5.647, 23.748], [1.151, 8.401, 21.987], [2.915, 3.782, 16.944], [1.142, 5.673, 21.796], [2.303, 5.643, 17.593], [2.742, 1.845, 16.329], [8.174, 3.491, 18.317], [4.655, 8.403, 21.976], [4.653, 0.428, 21.79], [6.401, 0.397, 23.743], [3.315, 4.555, 15.173], [2.898, 5.648, 23.742], [9.903, 9.521, 22.285], [8.149, 1.684, 23.38], [4.299, 0.781, 18.746], [8.15, 6.933, 23.378], [0.95, 9.481, 19.048], [4.467, 6.694, 16.108], [0.651, 1.035, 19.029], [4.651, 1.686, 23.374], [4.649, 3.151, 21.985], [4.598, 9.372, 19.403], [6.32, 4.215, 20.201], [9.9, 8.086, 23.812], [6.594, 6.142, 18.668], [8.332, 9.658, 18.833], [6.398, 8.088, 23.799], [4.697, 5.316, 19.606], [4.65, 6.938, 23.369], [1.109, 3.612, 18.082], [6.398, 2.838, 23.809], [5.771, 1.342, 16.649], [1.146, 3.149, 21.984], [9.898, 5.644, 23.748], [8.157, 8.398, 21.987], [7.659, 1.804, 16.083], [9.896, 4.268, 22.278], [9.897, 2.836, 23.805], [7.544, 0.755, 14.47], [7.705, 8.475, 17.358], [8.222, 5.07, 19.471], [2.897, 4.269, 22.278], [9.778, 9.348, 20.191], [2.904, 8.087, 23.799], [2.907, 7.564, 17.339], [9.904, 0.395, 23.756], [9.972, 2.425, 18.223], [2.851, 4.556, 20.143], [2.898, 2.837, 23.804], [2.904, 9.52, 22.274], [8.156, 0.422, 21.8], [4.652, 5.673, 21.792], [9.661, 6.097, 18.477], [1.149, 1.684, 23.376], [2.905, 0.396, 23.741], [10.051, 9.296, 17.658], [2.507, 9.55, 17.58], [6.496, 9.481, 19.978], [6.213, 7.266, 17.118], [6.401, 4.269, 22.279], [8.147, 3.144, 21.985], [1.148, 6.935, 23.376], [10.01, 4.206, 20.145], [7.473, 2.532, 12.552], [8.148, 5.672, 21.796], [1.032, 5.458, 19.286], [3.39, 6.892, 13.724], [2.784, 9.691, 20.218], [1.146, 0.426, 21.796], [1.47, 7.476, 18.928], [6.407, 9.52, 22.274], [4.04, 0.362, 16.702], [4.51, 3.901, 18.125], [6.129, 2.26, 18.854], [0.836, 1.648, 14.611], [9.734, 1.998, 16.337], [2.371, 8.58, 14.116], [1.702, 7.65, 15.587], [0.786, 0.36, 11.666], [0.027, 3.801, 14.102], [7.486, 10.458, 11.92], [7.162, 3.62, 15.559], [2.457, 1.641, 20.132], [8.102, 0.984, 18.173], [1.052, 9.752, 14.174], [7.222, 6.424, 11.962], [9.951, 4.655, 12.678], [2.076, 8.604, 12.135], [4.98, 8.991, 17.383], [9.638, 7.397, 16.588], [3.635, 9.559, 14.898], [4.252, 7.238, 18.99]]}, "structure_after_r2SCAN": {"cell_angstrom": [10.5, 10.5, 29.0], "elements": "O O Si O O O O Si O O O Si O O O Si O Si Si O O O O O O O Si O Si Si O O O Si O O Si O Si O Si O O O O Si O O Si O Si O O O O Si O O Si O O Si Si O O Si Si O Si Si O O O O Hf O O O O O O O O O Hf Hf O Hf Hf O O Hf O Hf O O O Hf O Hf Hf O O O O O O Hf Hf O O O Hf Hf O O Hf O Hf O O Hf O O O Hf O O O O Hf Hf O Hf O O O Hf O O O O Hf Hf O Ca Ca O W O Ca O O O Ca O O Ca W O O Ca O O", "tags": "10001001100001100100101100100110101011111001100111110011100001001111001122121112221222121112211211212121222122111212121122221221111222112111212111111111111111111111", "positions_angstrom": [[4.991, 6.538, 9.278], [10.329, 9.98, 5.413], [3.38, 1.358, 6.116], [6.757, 5.049, 8.31], [0.88, 9.069, 9.819], [6.169, 8.656, 5.613], [4.841, 9.188, 7.795], [2.068, 8.065, 10.484], [5.053, 2.419, 11.654], [3.032, 5.545, 5.188], [8.821, 7.913, 5.489], [7.364, 7.682, 6.156], [7.902, 3.769, 6.341], [6.195, 4.56, 10.859], [3.477, 1.25, 10.1], [0.332, 0.782, 6.231], [10.494, 8.426, 7.521], [3.514, 2.518, 9.096], [10.331, 9.633, 8.61], [9.469, 2.91, 8.337], [9.198, 3.922, 10.994], [4.723, 3.605, 8.937], [8.31, 7.248, 10.257], [3.479, 8.566, 9.862], [10.488, 4.592, 6.633], [1.016, 7.548, 5.222], [9.063, 2.616, 9.898], [3.54, 8.05, 5.85], [9.413, 3.357, 6.776], [4.031, 5.654, 14.441], [7.269, 6.055, 15.61], [0.295, 0.471, 7.835], [2.542, 3.589, 9.889], [10.304, 8.426, 5.891], [6.133, 8.112, 12.504], [1.853, 0.997, 5.796], [8.102, 0.953, 12.901], [5.51, 5.231, 13.862], [6.168, 9.448, 11.71], [4.835, 10.324, 11.796], [1.642, 4.863, 10.334], [9.912, 2.078, 5.909], [6.963, 6.157, 5.853], [7.392, 2.417, 9.942], [0.655, 4.898, 9.057], [3.625, 4.202, 5.954], [1.872, 6.428, 7.353], [10.019, 6.307, 12.894], [7.834, 8.327, 9.256], [2.096, 6.447, 10.399], [5.571, 4.941, 9.369], [9.972, 1.412, 10.339], [3.558, 1.579, 7.723], [3.666, 2.724, 5.264], [6.235, 8.868, 9.919], [4.854, 8.207, 9.136], [2.681, 1.203, 12.618], [4.324, 0.111, 5.649], [2.386, 6.914, 5.87], [5.187, 4.408, 6.321], [7.48, 7.823, 7.756], [6.536, 2.912, 11.242], [4.714, 9.126, 6.194], [2.556, 3.998, 7.177], [9.684, 1.01, 13.023], [6.944, 4.815, 14.582], [3.951, 1.198, 11.669], [1.109, 4.468, 11.784], [6.7, 4.818, 6.698], [1.29, 4.928, 7.589], [8.028, 4.808, 13.378], [8.79, 9.634, 9.106], [6.216, 5.244, 23.447], [0.966, 7.998, 21.687], [2.791, 3.544, 16.659], [0.958, 5.27, 21.496], [2.263, 5.367, 17.422], [2.607, 1.596, 16.121], [7.932, 3.242, 17.973], [4.47, 8.0, 21.675], [4.469, 0.025, 21.49], [6.217, -0.006, 23.443], [3.215, 4.334, 14.901], [2.714, 5.245, 23.441], [9.719, 9.118, 21.984], [7.965, 1.281, 23.08], [4.118, 0.501, 18.533], [7.965, 6.53, 23.077], [0.775, 9.212, 18.763], [4.324, 6.458, 15.878], [0.487, 0.782, 18.804], [4.466, 1.283, 23.074], [4.465, 2.748, 21.685], [4.436, 9.088, 19.185], [6.122, 3.885, 19.911], [9.716, 7.683, 23.512], [6.417, 5.879, 18.465], [8.166, 9.409, 18.605], [6.214, 7.685, 23.499], [4.505, 5.009, 19.315], [4.466, 6.535, 23.069], [0.945, 3.379, 17.755], [6.214, 2.435, 23.508], [5.639, 1.062, 16.472], [0.962, 2.746, 21.684], [9.713, 5.241, 23.447], [7.972, 7.995, 21.687], [7.516, 1.668, 15.972], [9.712, 3.865, 21.977], [9.713, 2.433, 23.505], [7.505, 0.591, 14.37], [7.53, 8.228, 17.151], [8.018, 4.772, 19.182], [2.713, 3.866, 21.977], [9.614, 8.988, 19.908], [2.72, 7.684, 23.498], [2.752, 7.32, 17.113], [9.72, -0.008, 23.456], [9.808, 2.216, 18.093], [2.68, 4.163, 19.859], [2.714, 2.434, 23.504], [2.719, 9.117, 21.973], [7.972, 0.019, 21.499], [4.467, 5.27, 21.492], [9.49, 5.792, 18.236], [0.964, 1.281, 23.076], [2.721, -0.007, 23.441], [9.866, 9.084, 17.384], [2.33, 9.306, 17.325], [6.34, 9.149, 19.732], [6.041, 7.031, 16.928], [6.216, 3.866, 21.979], [7.963, 2.741, 21.684], [0.963, 6.532, 23.076], [9.817, 3.794, 19.805], [7.443, 2.412, 12.493], [7.964, 5.269, 21.495], [0.867, 5.152, 18.996], [3.24, 6.708, 13.507], [2.596, 9.338, 19.937], [0.962, 0.023, 21.495], [1.255, 7.191, 18.613], [6.223, 9.118, 21.974], [3.903, 0.112, 16.486], [4.382, 3.608, 17.829], [5.934, 1.947, 18.656], [0.694, 1.459, 14.608], [9.569, 1.828, 16.188], [2.214, 8.382, 13.973], [1.531, 7.391, 15.393], [0.788, 0.292, 11.636], [0.004, 3.711, 14.07], [7.507, 10.349, 11.822], [6.901, 3.412, 15.327], [2.325, 1.324, 19.865], [7.961, 0.762, 18.034], [0.937, 9.6, 14.071], [7.278, 6.4, 11.938], [9.927, 4.579, 12.661], [2.019, 8.546, 12.033], [4.801, 8.741, 17.17], [9.46, 7.175, 16.334], [3.528, 9.305, 14.737], [4.101, 6.969, 18.754]]}, "run_times": ["melt and quench of 2 cells with the learned potential PET-MAD, 64 runs (164 atoms): 2,000 to 4,723 s each on 4 vCPUs (AMD EPYC, Intel Xeon).", "r²SCAN relaxation, 128 runs (164 atoms): 108 to 701 s each on 16 vCPUs (AMD EPYC, Intel Xeon).", "HSE06 single point, 4 runs (164 atoms): 412 to 460 s each on 16 vCPUs (AMD EPYC)."]}